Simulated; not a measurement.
{"formula": "LiSrBO3", "space_group": "P2_1/c", "property": "formation and cohesive energy", "units": {"formation energy": "eV per atom", "cohesive energy": "eV per atom"}, "notes": ["The measured volume is a single paper's, mostly at room temperature, and other papers' can differ from it by 1 or 2%.", "These energies are for 0 K, without zero-point motion, and without spin–orbit coupling unless their method names it.", "The starting structure is a measured one from the Crystallography Open Database, with 24 atoms in the primitive cell.", "A method without structure_from relaxed the crystal itself. Its time sums all of its runs on this crystal, with any search of magnetic orders. A method with structure_from starts from that ground state, whose runs its time leaves out, and so does one with relaxed_again_from, which then relaxes the crystal by its own method. Runs on elements and free atoms, which many crystals share, are mostly left out too. Machines differ, so like runs' times can differ severalfold. K-points are counted before symmetry."], "calculated": {"the local density approximation": [{"method": "LDA", "program": "our DFT code", "notes": ["Its PAW files were made for PBE, and in tests two programs' LDA formation energies typically differed by 0.01 eV per atom, and by 0.02 in oxides."], "values": {"formation energy": -2.943}, "volume_above_measured_percent": -5.2, "vCPU_hours": 0.12, "longest_run": "Our DFT code, LDA single point (24 atoms, 150 k-points): 12 s on 4 vCPUs (AMD EPYC)"}], "GGAs": [{"method": "BLYP", "program": "our DFT code", "values": {"formation energy": -2.807}, "volume_above_measured_percent": 7.3, "vCPU_hours": 0.12, "longest_run": "Our DFT code, BLYP single point (24 atoms, 36 k-points, spin-polarised): 11 s on 4 vCPUs (AMD EPYC)"}, {"method": "PBE", "program": "VASP 6.6.1", "values": {"formation energy": -2.647}, "volume_above_measured_percent": 4.3}, {"method": "PBE", "program": "our DFT code", "values": {"formation energy": -2.647}, "volume_above_measured_percent": 4.3, "vCPU_hours": 0.2, "longest_run": "Our DFT code, PBE single point with band energies (24 atoms, 36 k-points, bands at 89 k-points): 16 s on 16 vCPUs (AMD EPYC)"}, {"method": "PBEsol", "program": "our DFT code", "values": {"formation energy": -2.701}, "volume_above_measured_percent": -0.2, "vCPU_hours": 0.15, "longest_run": "Our DFT code, PBEsol single point (24 atoms, 36 k-points, spin-polarised): 10 s on 4 vCPUs (AMD EPYC)"}, {"method": "PBEsol", "program": "VASP 6.6.1", "values": {"formation energy": -2.703}, "volume_above_measured_percent": -0.1}, {"method": "revPBE", "program": "our DFT code", "values": {"formation energy": -2.522}, "volume_above_measured_percent": 7.9, "vCPU_hours": 0.12, "longest_run": "Our DFT code, revPBE single point (24 atoms, 36 k-points, spin-polarised): 10 s on 4 vCPUs (AMD EPYC)", "notes_on_the_results": {"notes": ["Its formation energy is from bcc Li (space group Im-3m), fcc Sr (space group Fm-3m, ferromagnetic in revPBE, unlike the real metal), α-rhombohedral B (space group R-3m) and O₂ molecules."]}}, {"method": "RPBE", "program": "our DFT code", "values": {"formation energy": -2.514}, "volume_above_measured_percent": 9.0, "vCPU_hours": 0.18, "longest_run": "Our DFT code, RPBE single point with band energies (24 atoms, 36 k-points, bands at 85 k-points): 21 s on 16 vCPUs (AMD EPYC)", "notes_on_the_results": {"notes": ["Its formation energy is from bcc Li (space group Im-3m), fcc Sr (space group Fm-3m, ferromagnetic in RPBE, unlike the real metal), α-rhombohedral B (space group R-3m) and O₂ molecules."]}}], "GGAs with dispersion forces": [{"method": "BEEF-vdW", "program": "VASP 6.6.1", "values": {"formation energy": -2.704}, "volume_above_measured_percent": 5.3}, {"method": "optB86b-vdW", "program": "VASP 6.6.1", "values": {"formation energy": -2.805}, "volume_above_measured_percent": 0.5}, {"method": "optB88-vdW", "program": "VASP 6.6.1", "values": {"formation energy": -2.897}, "volume_above_measured_percent": 1.3}, {"method": "PBE+D3", "program": "our DFT code", "values": {"formation energy": -2.725}, "volume_above_measured_percent": 0.5, "vCPU_hours": 0.15, "longest_run": "Our DFT code, PBE+D3 single point with band energies (24 atoms, 36 k-points, bands at 89 k-points): 15 s on 16 vCPUs (Intel Xeon)"}, {"method": "rev-vdW-DF2", "program": "VASP 6.6.1", "values": {"formation energy": -2.799}, "volume_above_measured_percent": 0.9}, {"method": "revPBE+D3", "program": "our DFT code", "values": {"formation energy": -2.666}, "volume_above_measured_percent": 0.3, "vCPU_hours": 0.13, "longest_run": "Our DFT code, revPBE+D3 single point (24 atoms, 36 k-points, spin-polarised): 11 s on 4 vCPUs (AMD EPYC)"}, {"method": "rVV10", "program": "VASP 6.6.1", "values": {"formation energy": -2.819}, "volume_above_measured_percent": 2.7}, {"method": "vdW-DF-cx", "program": "VASP 6.6.1", "values": {"formation energy": -2.743}, "volume_above_measured_percent": 0.3}, {"method": "vdW-DF2", "program": "VASP 6.6.1", "values": {"formation energy": -2.963}, "volume_above_measured_percent": 6.9}, {"method": "vdW-DF3-opt2", "program": "VASP 6.6.1", "values": {"formation energy": -2.827}, "volume_above_measured_percent": 0.1}], "meta-GGAs": [{"method": "LAK", "program": "VASP 6.6.1", "values": {"formation energy": -2.846}, "volume_above_measured_percent": 2.6}, {"method": "MS2", "program": "VASP 6.6.1", "values": {"formation energy": -2.695}, "volume_above_measured_percent": 0.5}, {"method": "r²SCAN", "program": "our DFT code", "values": {"formation energy": -2.854, "cohesive energy": 5.87}, "volume_above_measured_percent": 0.5, "vCPU_hours": 0.15, "longest_run": "Our DFT code, r²SCAN single point (24 atoms, 36 k-points, spin-polarised): 12 s on 4 vCPUs (AMD EPYC)", "notes_on_the_results": {"notes": ["Its formation energy is from bcc Li (space group Im-3m), fcc Sr (space group Fm-3m, ferromagnetic in r²SCAN, unlike the real metal; the moments lower it by about 8 meV per atom), α-rhombohedral B (space group R-3m) and O₂ molecules."]}}, {"method": "r²SCAN", "program": "VASP 6.6.1", "values": {"formation energy": -2.856, "cohesive energy": 5.85}, "volume_above_measured_percent": 0.7, "notes_on_the_results": {"notes": ["Its formation energy is from bcc Li (space group Im-3m), fcc Sr (space group Fm-3m, ferromagnetic in r²SCAN, unlike the real metal; the moments lower it by about 8 meV per atom), α-rhombohedral B (space group R-3m) and O₂ molecules."]}}, {"method": "r²SCAN", "program": "ABINIT 10.8.3", "notes": ["With this program's PAW files, the formation energies of some oxides, nitrides and fluorides lay 0.04 to 0.07 eV per atom from another program's in tests."], "values": {"formation energy": -2.847}, "volume_above_measured_percent": 0.7, "notes_on_the_results": {"notes": ["Its formation energy is from bcc Li (space group Im-3m), fcc Sr (space group Fm-3m, ferromagnetic in r²SCAN, unlike the real metal; the moments lower it by about 8 meV per atom), α-rhombohedral B (space group R-3m) and O₂ molecules."]}}, {"method": "r²SCAN+D3", "program": "our DFT code", "values": {"formation energy": -2.895}, "volume_above_measured_percent": -2.2, "vCPU_hours": 0.22, "longest_run": "Our DFT code, r²SCAN+D3 single point (24 atoms, 150 k-points): 15 s on 16 vCPUs (Intel Xeon)", "notes_on_the_results": {"notes": ["Its formation energy is from bcc Li (space group Im-3m), fcc Sr (space group Fm-3m, ferromagnetic in r²SCAN+D3, unlike the real metal; the moments lower it by about 8 meV per atom), α-rhombohedral B (space group R-3m) and O₂ molecules."]}}, {"method": "r²SCAN+D4", "program": "our DFT code", "values": {"formation energy": -2.882}, "volume_above_measured_percent": -0.9, "vCPU_hours": 0.23, "longest_run": "Our DFT code, r²SCAN+D4 single point with band energies (24 atoms, 36 k-points, bands at 89 k-points): 26 s on 16 vCPUs (Intel Xeon)", "notes_on_the_results": {"notes": ["Its formation energy is from bcc Li (space group Im-3m), fcc Sr (space group Fm-3m, ferromagnetic in r²SCAN+D4, unlike the real metal; the moments lower it by about 8 meV per atom), α-rhombohedral B (space group R-3m) and O₂ molecules."]}}, {"method": "r²SCAN+rVV10", "program": "our DFT code", "values": {"formation energy": -2.893, "cohesive energy": 5.96}, "volume_above_measured_percent": -2.7, "vCPU_hours": 0.27, "longest_run": "Our DFT code, r²SCAN+rVV10 relaxation (24 atoms, 36 k-points, 9 steps): 20 s on 16 vCPUs (AMD EPYC)", "notes_on_the_results": {"notes": ["Its formation energy is from bcc Li (space group Im-3m), fcc Sr (space group Fm-3m, ferromagnetic in r²SCAN+rVV10, unlike the real metal; the moments lower it by about 8 meV per atom), α-rhombohedral B (space group R-3m) and O₂ molecules."]}}, {"method": "SCAN", "program": "VASP 6.6.1", "values": {"formation energy": -2.876}, "volume_above_measured_percent": -0.4, "notes_on_the_results": {"notes": ["Its formation energy is from bcc Li (space group Im-3m), fcc Sr (space group Fm-3m, ferromagnetic in SCAN, unlike the real metal), α-rhombohedral B (space group R-3m) and O₂ molecules."]}}], "hybrid functionals": [{"method": "B3LYP", "program": "our DFT code", "values": {"formation energy": -2.916}, "volume_above_measured_percent": 4.2, "vCPU_hours": 0.5, "longest_run": "Our DFT code, r²SCAN single point with band energies (24 atoms, 36 k-points, bands at 85 k-points): 30 s on 16 vCPUs (Intel Xeon)"}, {"method": "HSE06", "program": "our DFT code", "values": {"formation energy": -2.734}, "volume_above_measured_percent": 1.6, "vCPU_hours": 0.38, "longest_run": "Our DFT code, HSE06 relaxation (24 atoms, 12 k-points, 7 steps): 26 s on 16 vCPUs (AMD EPYC)", "notes_on_the_results": {"notes": ["Its formation energy is from bcc Li (space group Im-3m), fcc Sr (space group Fm-3m, ferromagnetic in the lowest state that our search found in HSE06, unlike the real metal; the moments lower it by about 5 meV per atom), α-rhombohedral B (space group R-3m) and O₂ molecules."]}}, {"method": "HSE06", "program": "VASP 6.6.1", "values": {"formation energy": -2.737}, "volume_above_measured_percent": 1.7}, {"method": "HSE06+D3", "program": "our DFT code", "values": {"formation energy": -2.831}, "volume_above_measured_percent": -3.4, "vCPU_hours": 0.66, "longest_run": "Our DFT code, HSE06+D3 relaxation (24 atoms, 20 k-points, 7 steps): 46 s on 16 vCPUs (Intel Xeon)", "notes_on_the_results": {"notes": ["Its formation energy is from bcc Li (space group Im-3m), fcc Sr (space group Fm-3m, ferromagnetic in the lowest state that our search found in HSE06+D3, unlike the real metal; the moments lower it by about 5 meV per atom), α-rhombohedral B (space group R-3m) and O₂ molecules."]}}, {"method": "HSEsol", "program": "our DFT code", "values": {"formation energy": -2.796}, "volume_above_measured_percent": -1.6, "vCPU_hours": 1.2, "longest_run": "Our DFT code, HSEsol relaxation (24 atoms, 12 k-points, 9 steps): 3.0 min on 16 vCPUs (AMD EPYC)", "notes_on_the_results": {"notes": ["Its formation energy is from bcc Li (space group Im-3m), fcc Sr (space group Fm-3m, ferromagnetic in the lowest state that our search found in HSEsol, unlike the real metal), α-rhombohedral B (space group R-3m) and O₂ molecules."]}}, {"method": "PBE0", "program": "our DFT code", "values": {"formation energy": -2.746}, "volume_above_measured_percent": 1.5, "vCPU_hours": 0.77, "longest_run": "Our DFT code, PBE0 relaxation (24 atoms, 12 k-points, 7 steps): 99 s on 16 vCPUs (AMD EPYC)"}, {"method": "r²SCAN0", "program": "our DFT code", "values": {"formation energy": -2.887}, "volume_above_measured_percent": -0.8, "vCPU_hours": 0.48, "longest_run": "Our DFT code, r²SCAN0 relaxation (24 atoms, 12 k-points, 6 steps): 37 s on 16 vCPUs (Intel Xeon)", "notes_on_the_results": {"notes": ["Its formation energy is from bcc Li (space group Im-3m), fcc Sr (space group Fm-3m, ferromagnetic in the lowest state that our search found in r²SCAN0, unlike the real metal), α-rhombohedral B (space group R-3m) and O₂ molecules."]}}, {"method": "r²SCANh", "program": "our DFT code", "values": {"formation energy": -2.868}, "volume_above_measured_percent": 0.1, "vCPU_hours": 0.38, "longest_run": "Our DFT code, r²SCANh relaxation (24 atoms, 12 k-points, 5 steps): 26 s on 16 vCPUs (Intel Xeon)", "notes_on_the_results": {"notes": ["Its formation energy is from bcc Li (space group Im-3m), fcc Sr (space group Fm-3m, ferromagnetic in the lowest state that our search found in r²SCANh, unlike the real metal; the moments lower it by about 15 meV per atom), α-rhombohedral B (space group R-3m) and O₂ molecules."]}}]}, "without_a_value": [{"methods": ["AM05 in VASP"], "why": "It ran, and gave no value of this that we count. Its report says: Elemental O couldn't be calculated in AM05, so there is no formation energy."}, {"methods": ["revTPSS in VASP"], "why": "Our set-up doesn't run it."}, {"methods": ["r²SCAN-L in VASP"], "why": "Our set-up doesn't run it."}, {"methods": ["OFR2 in VASP"], "why": "Our set-up doesn't run it."}]}